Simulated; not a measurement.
{"formula": "LaFe3", "space_group": "R-3m", "property": "magnetocrystalline anisotropy and orbital moments", "method": {"name": "r²SCAN with spin–orbit coupling, in the projected form, by second variation, summed by tetrahedra, without the spins' canting", "program": "dft", "known_error": "On 20 ferromagnetic metals in our tests, given their measured structures and orders, it had the measured easy direction for 16 and the anisotropy constant within a factor of two for 10, but another order can reverse its sign. r²SCAN has no unique form for spins that can tilt. On 60 random magnets with small cells, in the DFT code but with smearing, older PAW data and coarser k-meshes, the spin–orbit part in its multicollinear form, which we trust less, differed from the projected form's by a median of 21%, and had the other sign for 6."}, "notes": ["The anisotropy is for 0 K, and includes the dipolar energy. We haven't tested the orbital moments against measurements.", "An element's sites are numbered as they come in the structure.", "The remaining notes are on the crystal's structure and ground state.", "r²SCAN puts the magnetic metals Cr, Fe and Co too low in energy beside many of their compounds, so one that has been made can seem unstable, most of all where that element is among its competing phases.", "r²SCAN can give a metal moments that are too large, or that the real one lacks, and can choose the wrong order."], "values": {"anisotropy_constant_MJ_per_m3": -1.55, "anisotropy_energy_meV_per_magnetic_atom": -0.22, "easy_plane_at_right_angles_to": "c", "direction_is_clear_of_the_k_point_error": true, "field_that_turns_it_out_of_the_plane_T": 3.3, "spin_magnetisation_T": 1.19, "orbital_moments_μB": {"spins along c": {"La1": -0.016, "La2": -0.019, "Fe1": 0.022, "Fe2": 0.028, "Fe3": 0.047}, "spins along a": {"La1": -0.014, "La2": -0.017, "Fe1": 0.046, "Fe2": 0.045, "Fe3": 0.04}}}, "structure": {"cell": {"a": 5.288, "c": 25.091}, "sites": [["La", "3a", 0, 0, 0], ["La", "6c", 0, 0, 0.1418], ["Fe", "3b", 0, 0, 0.5], ["Fe", "6c", 0, 0, 0.3323], ["Fe", "18h", 0.1621, 0.8379, 0.4129]], "relaxed_in": "r²SCAN", "starting_structure": "a calculated one from the Alexandria database"}, "ground_state": {"method": "r²SCAN", "program": "dft", "energy_above_hull_meV_per_atom": 160, "magnetic_order": "ferromagnetic"}, "notes_on_the_results": {"notes": ["Spin–orbit coupling is added to the collinear state by second variation. In r²SCAN the spin moments within atomic spheres are La1 −0.36, La2 −0.45, Fe1 2.68, Fe2 2.81, Fe3 2.73 μB. The magnetic atoms are taken to be those of Fe1, Fe2 and Fe3.", "The spins lie in the plane at right angles to c. Along c they cost 0.218 meV per magnetic atom more, so K = −1.55 MJ/m³, to within about 0.07 from the k-points and how they are summed.", "In meV per magnetic atom, the energy along a less that along c is made of −0.232 from spin–orbit coupling in second variation with smearing, −0.005 from removing the smearing and +0.019 from the dipolar fields between the atoms (without a sample's shape). Half the change in each element's spin–orbit energy is La −0.093, Fe −0.133. That splits what two elements cause together equally between them, and would add up to the first part if second order were exact.", "Orbital moments are means over a site's atoms, projected on orthogonalised (Löwdin) atomic orbitals, in second variation, and positive where parallel to the atom's spin.", "As a magnet it has no easy axis, and so no magnetic hardness.", "The dipolar part is summed over the spin density of the run without spin–orbit coupling. It leaves out each atom's field on itself, taking an atom to be all the points that lie nearest to it. With touching spheres as the atoms, it would be +0.021 meV per magnetic atom, in place of +0.019.", "In its projected form, r²SCAN sees the spin density only along the direction that is being tested, so a tilt of the spins away from that direction has no exchange field. Symmetry lets the spins cant when they lie along some of these directions. The projected form leaves out the energy of that canting, which can exceed the whole anisotropy, and reverse its sign.", "The finest k-mesh has 1,568 points. The directions' energies are summed on it by tetrahedra, which have no smearing but converge more slowly with the k-mesh. The density, the spin and orbital moments and the elements' shares have a Gaussian smearing of 0.1 eV. The PAW data and the cutoff, of 561 eV, are the defaults of the DFT code."]}, "run_times": {"this_property": ["r²SCAN single point (12 atoms, 196 k-points, spin-polarised): 37 s on 4 vCPUs (Intel Xeon).", "NumPy and SciPy, dipolar sum over the spin density: 8 s on 4 vCPUs (Intel Xeon).", "r²SCAN single point with force-theorem magnetic anisotropy, continued from the converged state (12 atoms, 196 k-points, 1,568-point k-mesh for the non-self-consistent bands, spin-polarised): 6.0 min on 4 vCPUs (Intel Xeon).", "Together these used 27 vCPU-minutes."]}}